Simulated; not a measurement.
{"formula": "MnRu3Ga2", "space_group": "Cmmm", "property": "Bader charges", "method": {"name": "r²SCAN, with Bader's analysis of the density", "program": "our DFT code", "known_error": "In our tests on over 100 crystals, our DFT code's and VASP's mean charges of an element differed by 0.01 e in the median, and by about 0.3 e at most, in perchlorates, where our DFT code's match a calculation with all the electrons."}, "notes": ["Sites are numbered by element in the order of the structure's list, and are given only where an element's atoms differ by 0.05 e or more.", "A Bader charge is not an oxidation state: in a salt it's usually smaller, and in an alloy it also counts how the atoms share the space.", "Our own script averages the atoms' charges, and gives any maximum of the density on a bond between two like atoms of a non-metal or metalloid to those atoms.", "Electrons between the atoms, as in an electride, count as an atom's unless the density has a maximum there.", "The remaining notes are on the crystal's structure and ground state.", "r²SCAN can give a metal moments that are too large, or that the real one lacks, and can choose the wrong order."], "caution": "The crystal's structure or ground state is in some doubt; see the notes after the results.", "values": {"mean_charges_e": {"Mn": 0.76, "Ru": -0.58, "Ga": 0.49}, "charges_of_unlike_sites_e": {"Ru1": -0.62, "Ru2": -0.56}, "mean_basin_volumes_Å3": {"Mn": 9.9, "Ru": 16.2, "Ga": 11.0}}, "structure": {"cell": {"a": 4.224, "b": 12.635, "c": 3.017}, "sites": [["Mn", "2a", 0, 0, 0], ["Ru", "2c", 0.5, 0, 0.5], ["Ru", "4j", 0, 0.1671, 0.5], ["Ga", "4i", 0, 0.3376, 0]], "relaxed_in": "r²SCAN", "starting_structure": "a calculated one from the Alexandria database"}, "ground_state": {"method": "r²SCAN", "program": "our DFT code", "energy_above_hull_meV_per_atom": 20, "magnetic_order": "ferromagnetic", "kind_of_order_is_decided_in_this_method": false}, "notes_on_the_results": {"notes": ["The remaining notes are on the crystal's structure and ground state.", "The magnetic order is undecided, since the lowest states are too close to rank with confidence."]}, "run_times": {"this_property": ["Our DFT code, r²SCAN single point with Bader charges (6 atoms, 1,080 k-points, spin-polarised): 1.7 min on 4 vCPUs (AMD EPYC)."]}}